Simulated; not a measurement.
{"formula": "Sr3Pd2Bi4", "space_group": "C2/m", "property": "electric field gradients and quadrupole couplings", "method": {"name": "r²SCAN+rVV10", "program": "our DFT code", "known_error": "In our tests on 74 crystals, 83 quadrupole couplings of various elements lay typically 10% from the measured ones, and within 25% four times in five, though small ones can be far off."}, "notes": ["The gradients are for atoms at rest. Vzz is the tensor's principal value of largest size. A coupling is the size of eQVzz/h, for the isotope's tabulated quadrupole moment Q (Stone, IAEA, INDC(NDS)-0833, 2021, and for Bi arXiv:2503.19488). A site's number counts its element's sites in the structure's order. The gradients are calculated with harder PAW data than usual, which can change the gradients at elements other than Bi by about a tenth.", "Spin–orbit coupling is left out, which can move the gradients at and beside Bi. In our tests it moved some heavy elements' by next to nothing, and Bi's in Bi₂Se₃ by over half.", "The gradient at Pd is what is left of large parts that cancel. In our repeats of gradients over 0.3 × 10²¹ V/m² that passed our other checks, our DFT code's and VASP's sizes differed by over a quarter at 3 of 36 sites of Pd and 12 of 55 of Pt."], "caution": "Some of these results are doubtful; see the notes after them.", "values": {"sites": {"Sr1": {"Vzz_1e21_V_per_m2": 4.71, "asymmetry": 0.94, "isotope": "87Sr", "quadrupole_coupling_size_MHz": 34.8, "highest_NQR_line_MHz": 5.36}, "Sr2": {"Vzz_1e21_V_per_m2": -1.57, "asymmetry": 0.16, "isotope": "87Sr", "quadrupole_coupling_size_MHz": 11.6, "highest_NQR_line_MHz": 1.92}, "Pd": {"Vzz_1e21_V_per_m2": -7.53, "asymmetry": 0.53, "isotope": "105Pd", "quadrupole_coupling_size_MHz": 120, "highest_NQR_line_MHz": 34.3}, "Bi1": {"Vzz_1e21_V_per_m2": 75.3, "asymmetry": 0.29, "Vzz_axis": "at 73° to its shortest bond (to Pd)", "isotope": "209Bi", "quadrupole_coupling_size_MHz": 768, "highest_NQR_line_MHz": 127}, "Bi2": {"Vzz_1e21_V_per_m2": -77.3, "asymmetry": 0.57, "Vzz_axis": "at 71° to its shortest bond (to Pd)", "isotope": "209Bi", "quadrupole_coupling_size_MHz": 789, "highest_NQR_line_MHz": 128}}}, "structure": {"cell": {"a": 12.648, "b": 4.913, "c": 9.06, "beta": 100.85}, "sites": [["Sr", "2a", 0, 0, 0], ["Sr", "4i", 0.3502, 0, 0.3436], ["Pd", "4i", 0.4184, 0, 0.7286], ["Bi", "4i", 0.082, 0, 0.3888], ["Bi", "4i", 0.2739, 0, 0.909]], "relaxed_in": "r²SCAN+rVV10", "starting_structure": "a calculated one from the Alexandria database"}, "ground_state": {"method": "r²SCAN+rVV10", "program": "our DFT code", "energy_above_hull_meV_per_atom": 62, "magnetic_order": "none"}, "notes_on_the_results": {"notes": ["By Löwdin's projections, Bi1's p orbital along the axis of Vzz holds 0.98 electrons, and the two across it 1.32 each on average; Bi2's p orbital along the axis of Vzz holds 1.41 electrons, and the two across it 1.01 each on average. These counts move charge from anions to cations, so they compare only between sites with like neighbours, and to about 0.03 electron. In our tests such counts followed large changes of a gradient, but not always those of about 10%.", "At Sr1, Sr2 and Pd, a coarser mesh of k-points may change the gradient by up to a quarter, or by 0.04 × 10²¹ V/m² where it is small.", "Where the asymmetry is near 1, Vzz's sign and axis say little."]}, "run_times": {"this_property": ["Our DFT code, r²SCAN+rVV10 single point with electric field gradients, 2 runs (9 atoms, 800 eV cutoff): 65 s (750 k-points) and 1.8 min (1,600 k-points) on 16 vCPUs (AMD EPYC).", "Our DFT code, r²SCAN+rVV10 single point (9 atoms, 360 k-points): 24 s on 16 vCPUs (AMD EPYC).", "Together these used 53 vCPU-minutes."]}}